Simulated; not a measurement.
{"formula": "BaSr2Sc2O6", "space_group": "I4/mmm", "property": "refractive index and optical absorption", "method": {"name": "r²SCAN by independent particles, moved to HSE06's gap, without excitons, local fields, phonons or spin–orbit coupling", "program": "dft", "known_error": "In our tests on 54 crystals with direct gaps over 1.2 eV, it missed the refractive index measured below the gap by 3% on average, while Abbe numbers were about a quarter too high, and absorption near the edge was often only half the measured."}, "notes": ["The onsets share the error of HSE06's gap. In our tests on 150 semiconductors to which it gave 1 to 4 eV, HSE06 missed the measured gap by 0.3 eV on average, and was up to about 1 eV too narrow in ionic ones.", "Coordinates of k are in the reciprocal axes of the conventional cell.", "The remaining notes are on the crystal's structure and ground state.", "The gap in r²SCAN is typically 20 to 30% too narrow, by our tests."], "structure": {"cell": {"a": 4.098, "c": 20.676}, "sites": [["Ba", "2a", 0, 0, 0], ["Sr", "4e", 0, 0, 0.1824], ["Sc", "4e", 0, 0, 0.3924], ["O", "4e", 0, 0, 0.2989], ["O", "8g", 0, 0.5, 0.0895]], "relaxed_in": "r²SCAN", "starting_structure": "a calculated one from the Open Quantum Materials Database"}, "values": {"refractive_index_at_long_wavelengths": 1.9, "electronic_permittivity": 3.63, "refractive_index_at_589_nm": 1.94, "refractive_index_at_589_nm_by_polarisation": {"across c": 1.92, "along c": 1.98}, "birefringence_at_long_wavelengths": 0.059, "birefringence_at_589_nm": 0.064, "abbe_number": 35, "onset_of_direct_absorption_at_1_per_μm_eV": 4.07, "onset_above_band_gap_eV": 0.71, "onset_of_direct_absorption_at_10_per_μm_eV": 5.56, "direct_absorption_at_589_nm_per_μm": 0, "efficiency_of_an_ideal_solar_cell_0.5_μm_thick_by_direct_absorption_percent": 0.1}, "ground_state": {"method": "r²SCAN", "program": "dft", "energy_above_hull_meV_per_atom": 55, "magnetic_order": "none"}, "notes_on_the_results": {"notes": ["Every transition is moved up by 1.01 eV, which makes the least direct gap 3.36 eV, as in HSE06. That is also its band gap.", "The transition across r²SCAN's least direct gap, at the zone-boundary point k = (0.5, 0.5, 0), is forbidden or nearly so: its Kane energy 2|p|²/m is under 0.01 eV. No transition at that point up to 3.0 eV higher has a mean Kane energy of 1 eV.", "Direct absorption that is under 1 per μm, but can still matter in a thick piece, begins at the least direct gap of 3.36 eV.", "Some polarisation reaches 1 per μm at 4.02 eV, and at 4.81 eV all of them do, a spread of 0.79 eV. By axis, it is first reached at 4.02 eV across c and 4.81 eV along c. In between, the strongest absorption falls back to 1.6 per μm, at 4.48 eV.", "Up to 10 eV, the mean ε₂, smoothed, has peaks of 5.3 at 7.3 eV and 5.0 at 9.5 eV."]}, "run_times": {"this_property": ["HSE06 single point with band energies (11 atoms, 64 k-points, bands at 1 k-point): 15 s on 16 vCPUs (AMD EPYC).", "r²SCAN single point with independent-particle optics, 2 runs (11 atoms, 100 k-points): 15 s (1 k-point for the optics, 42 empty bands) and 4.2 min (62 empty bands) on 4 vCPUs (AMD EPYC).", "Together these used 22 vCPU-minutes."]}}